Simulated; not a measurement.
{"formula": "Zr3Co2Rh", "space_group": "Cmmm", "property": "magnetocrystalline anisotropy and orbital moments", "method": {"name": "r²SCAN with spin–orbit coupling, in the projected form, by second variation, summed by tetrahedra", "program": "dft", "known_error": "On 20 ferromagnetic metals in our tests, given their measured structures and orders, it had the measured easy direction for 16 and the anisotropy constant within a factor of two for 10, but another order can reverse its sign. r²SCAN has no unique form for spins that can tilt. On 60 random magnets with small cells, in the DFT code but with smearing, older PAW data and coarser k-meshes, the spin–orbit part in its multicollinear form, which we trust less, differed from the projected form's by a median of 21%, and had the other sign for 6. In the projected form, second variation came within 10% of self-consistent runs for 56 of the 58 of those that had both."}, "notes": ["The anisotropy field is 2K/M, the magnetic hardness is √(K/μ₀M²), and the bound on the energy product is for a coercivity as large as that field.", "The anisotropy is for 0 K, and includes the dipolar energy. We haven't tested the orbital moments against measurements.", "An element's sites are numbered as they come in the structure.", "The remaining notes are on the crystal's structure and ground state.", "r²SCAN puts the magnetic metals Cr, Fe and Co too low in energy beside many of their compounds, so one that has been made can seem unstable, most of all where that element is among its competing phases.", "r²SCAN can give a metal moments that are too large, or that the real one lacks, and can choose the wrong order."], "structure": {"cell": {"a": 4.556, "b": 13.705, "c": 3.262}, "sites": [["Zr", "2a", 0, 0, 0], ["Zr", "4i", 0, 0.3301, 0], ["Co", "4j", 0, 0.1662, 0.5], ["Rh", "2c", 0.5, 0, 0.5]], "relaxed_in": "r²SCAN", "starting_structure": "a calculated one from the Alexandria database"}, "values": {"anisotropy_constant_MJ_per_m3": 0.044, "anisotropy_energy_meV_per_magnetic_atom": 0.014, "easy_axis": "c", "hard_axis": "a", "direction_is_clear_of_the_k_point_error": true, "anisotropy_field_T": 0.35, "magnetic_hardness_parameter": 0.75, "bound_on_the_energy_product_kJ_per_m3": 20, "spin_magnetisation_T": 0.31, "orbital_moments_μB": {"spins along c": {"Zr1": -0.008, "Zr2": -0.009, "Co": 0.055, "Rh": 0.016}, "spins along b": {"Zr1": -0.003, "Zr2": -0.008, "Co": 0.055, "Rh": 0.012}}}, "ground_state": {"method": "r²SCAN", "program": "dft", "energy_above_hull_meV_per_atom": 16, "magnetic_order": "ferromagnetic"}, "notes_on_the_results": {"notes": ["Spin–orbit coupling is added to the collinear state by second variation. In r²SCAN the spin moments within atomic spheres are Zr1 −0.05, Zr2 −0.09, Co 1.61, Rh 0.20 μB.", "The easiest direction is c. Spins along b cost 0.0139 meV per magnetic atom more, and along a, the hardest, 0.0261. The barrier between the first two is K = 0.044 MJ/m³, to within about 0.012 from the k-points and how they are summed.", "In meV per magnetic atom, the energy along b less that along c is made of +0.0095 from spin–orbit coupling in second variation with smearing, +0.0014 from removing the smearing and +0.0030 from the dipolar fields between the atoms (without a sample's shape). Half the change in each element's spin–orbit energy is Zr −0.0154, Co +0.0052, Rh +0.0197. That splits what two elements cause together equally between them, and would add up to the first part if second order were exact.", "Orbital moments are means over a site's atoms, projected on orthogonalised (Löwdin) atomic orbitals, in second variation, and positive where parallel to the atom's spin.", "The dipolar part is summed over the spin density of the run without spin–orbit coupling. It leaves out each atom's field on itself, taking an atom to be all the points that lie nearest to it. With touching spheres as the atoms, it would be +0.0028 meV per magnetic atom, in place of +0.0030.", "In its projected form, r²SCAN sees the spin density only along the direction that is being tested, so a tilt of the spins away from that direction has no exchange field.", "The finest k-mesh has 3,072 points. The directions' energies are summed on it by tetrahedra, which have no smearing but converge more slowly with the k-mesh. The density, the spin and orbital moments and the elements' shares have a Gaussian smearing of 0.1 eV. The PAW data and the cutoff, of 561 eV, are the defaults of the DFT code."]}, "run_times": {"this_property": ["r²SCAN single point (6 atoms, 384 k-points, spin-polarised): 18 s on 4 vCPUs (Intel Xeon).", "NumPy and SciPy, dipolar sum over the spin density: 2 s on 4 vCPUs (Intel Xeon).", "r²SCAN single point with force-theorem magnetic anisotropy, continued from the converged state (6 atoms, 384 k-points, 3,072-point k-mesh for the non-self-consistent bands, spin-polarised): 2.3 min on 4 vCPUs (Intel Xeon).", "Together these used 11 vCPU-minutes."]}}